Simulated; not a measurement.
{"formula": "CeNi4PdH7", "space_group": "F-43m", "property": "Bader charges", "method": {"name": "r²SCAN, with Bader's analysis of the density", "program": "our DFT code", "known_error": "In our tests on over 100 crystals, our DFT code's and VASP's mean charges of an element differed by 0.01 e in the median, and by about 0.3 e at most, in perchlorates, where our DFT code's match a calculation with all the electrons."}, "notes": ["A Bader charge is not an oxidation state: in a salt it's usually smaller, and in an alloy it also counts how the atoms share the space.", "Our own script averages the atoms' charges, and gives any maximum of the density on a bond between two like atoms of a non-metal or metalloid to those atoms.", "Electrons between the atoms, as in an electride, count as an atom's unless the density has a maximum there.", "The remaining notes are on the crystal's structure and ground state.", "r²SCAN leaves the 4f electron of trivalent Ce at the Fermi level, which can make an insulator a metal. A partly filled 4f shell has several states in r²SCAN, and a calculation can end in one that is up to 0.1 eV per atom above the lowest.", "r²SCAN can give a metal moments that are too large, or that the real one lacks, and can choose the wrong order."], "caution": "The crystal's structure or ground state is in some doubt; see the notes after the results.", "structure": {"cell": {"a": 7.547}, "sites": [["Ce", "4a", 0, 0, 0], ["Ni", "16e", 0.6244, 0.6244, 0.6244], ["Pd", "4c", 0.25, 0.25, 0.25], ["H", "4b", 0.5, 0.5, 0.5], ["H", "24g", 0, 0.25, 0.25]], "relaxed_in": "r²SCAN", "starting_structure": "a calculated one, made by putting other elements into a structure from the Materials Project or the Crystallography Open Database and relaxing it with the learned potential PET-OMat"}, "values": {"mean_charges_e": {"Ce": 1.67, "Ni": 0.12, "Pd": 0.09, "H": -0.32}, "mean_basin_volumes_Å3": {"Ce": 18.4, "Ni": 11.7, "Pd": 15.7, "H": 3.8}}, "ground_state": {"method": "r²SCAN", "program": "our DFT code", "energy_above_hull_meV_per_atom": 32, "magnetic_order": "ferromagnetic", "kind_of_order_is_decided_in_this_method": false}, "notes_on_the_results": {"notes": ["The remaining notes are on the crystal's structure and ground state.", "The magnetic order is undecided, since the lowest states are too close to rank with confidence."]}, "run_times": {"this_property": ["Our DFT code, r²SCAN single point with Bader charges (13 atoms, 1,024 k-points, spin-polarised): 1.8 min on 4 vCPUs (Intel Xeon)."]}}